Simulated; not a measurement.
{"formula": "MnPdS4", "space_group": "Imma", "property": "magnetocrystalline anisotropy and orbital moments", "method": {"name": "r²SCAN with spin–orbit coupling, in the projected form, by second variation, without the spins' canting", "program": "dft", "known_error": "On insulators with first-row d³ or high-spin d⁵ ions in our tests, it missed the measured anisotropy by up to 0.35 meV per magnetic atom. On eight of those in the DFT code, second variation missed by up to 0.13 meV, which was half of that crystal's measured value, and gave the wrong sign for one with a tiny anisotropy. r²SCAN has no unique form for spins that can tilt. On 60 random magnets with small cells, in the DFT code but with older PAW data and coarser k-meshes, the spin–orbit part in its multicollinear form, which we trust less, differed from the projected form's by a median of 21%, and had the other sign for 6."}, "notes": ["The anisotropy is for 0 K, and includes the dipolar energy. We haven't tested the orbital moments against measurements.", "An element's sites are numbered as they come in the structure.", "The remaining notes are on the crystal's structure and ground state.", "r²SCAN can choose the wrong magnetic order, or give one to a crystal that really has none."], "caution": "The crystal's structure or ground state is in some doubt; see the notes after the results.", "structure": {"cell": {"a": 6.765, "b": 7.076, "c": 9.72}, "sites": [["Mn", "4c", 0.25, 0.25, 0.25], ["Pd", "4a", 0, 0, 0], ["S", "8h", 0, 0.0206, 0.2462], ["S", "8i", 0.2374, 0.25, 0.0093]], "relaxed_in": "r²SCAN", "starting_structure": "a calculated one from the Alexandria database"}, "values": {"anisotropy_constant_MJ_per_m3": 0.075, "anisotropy_energy_meV_per_magnetic_atom": 0.055, "easy_axis": "a", "hard_axis": "b", "direction_is_clear_of_the_known_error": false, "orbital_moments_μB": {"spins along a": {"Mn": 0.002}, "spins along c": {"Mn": 0.005}}}, "ground_state": {"method": "r²SCAN", "program": "dft", "energy_above_hull_meV_per_atom": 65, "magnetic_order": "antiferromagnetic"}, "notes_on_the_results": {"notes": ["In the calculated order, spins are parallel out to 3.38 Å, and opposed in all of the Mn–Mn pairs at 6.01 Å and in none at 6.76 Å. The real crystal's pattern can be another.", "Spin–orbit coupling is added to the collinear state by second variation. In r²SCAN the spin moments within atomic spheres are Mn ±2.97, S1 ±0.09, S2 ±0.08 μB. Without spin–orbit coupling, and on a rough k-mesh, the gap is about 0.3 eV.", "The easiest direction comes out as a. Spins along c cost 0.055 meV per magnetic atom more, and along b, the hardest, 0.093. The barrier between the first two is K = 0.075 MJ/m³, to within about 0.001 from the k-points and their smearing. In our tests on insulators semilocal functionals have missed by as much as this K, so which direction is easiest is in some doubt.", "In meV per magnetic atom, the energy along c less that along a is made of +0.004 from spin–orbit coupling in second variation and +0.051 from the dipolar fields between the atoms (without a sample's shape). Half the change in each element's spin–orbit energy is Mn −0.001, Pd +0.008, S −0.004. That splits what two elements cause together equally between them, and would add up to the first part if second order were exact.", "Orbital moments are means over a site's atoms, projected on orthogonalised (Löwdin) atomic orbitals, in second variation, and positive where parallel to the atom's spin.", "The dipolar part is summed over the spin density of the run without spin–orbit coupling. It leaves out each atom's field on itself, taking an atom to be all the points that lie nearest to it. With touching spheres as the atoms, it would be +0.050 meV per magnetic atom, in place of +0.051.", "In its projected form, r²SCAN sees the spin density only along the direction that is being tested, so a tilt of the spins away from that direction has no exchange field. Symmetry lets the spins cant when they lie along some of these directions. The projected form leaves out the energy of that canting, which can exceed the whole anisotropy, and reverse its sign. Second variation in the multicollinear form, which includes canting but can also give an ion a false anisotropy, above all one of spin ½, would make the whole energy along c less that along a +0.051 meV per magnetic atom, in place of +0.055.", "The finest k-mesh has 256 points, with a smearing of 0.05 eV. The directions are compared by their free energies at that smearing. The PAW data and the cutoff, of 528 eV, are the defaults of the DFT code.", "The remaining notes are on the crystal's structure and ground state.", "Calculated moments can open a gap as narrow as this crystal's in one that is really a metal, as r²SCAN's do in TaSe₂, though a real gap may also be wider."]}, "run_times": {"this_property": ["r²SCAN single point (24 atoms, 32 k-points, spin-polarised): 15 s on 8 vCPUs (Intel Xeon).", "NumPy and SciPy, dipolar sum over the spin density: 13 s on 8 vCPUs (Intel Xeon).", "r²SCAN single point with force-theorem magnetic anisotropy, continued from the converged state, 3 runs (24 atoms, 32 k-points, spin-polarised): from 46 s to 2.6 min (256-point k-mesh for the non-self-consistent bands) on 8 vCPUs (Intel Xeon), summing to 5.2 min.", "Together these used 46 vCPU-minutes."]}}